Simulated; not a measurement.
{"formula": "Cm2(CN2)NCl", "space_group": "Cmmm", "property": "refractive index and optical absorption", "method": {"name": "r²SCAN by independent particles, moved to HSE06's gap, without excitons, local fields, phonons or spin–orbit coupling", "program": "dft", "known_error": "We have no test on magnets, and in our tests on 54 other crystals with direct gaps over 1.2 eV, it missed the refractive index measured below the gap by 3% on average."}, "notes": ["Spin–orbit coupling, which is left out, narrows the band gap by an estimated 0.10 eV, and may move the onsets by as much.", "The onsets share the error of HSE06's gap. We have no test on such magnets, and in our tests on four magnetic dioxides of actinides HSE06 missed the measured gap by 0.3 eV on average.", "The remaining notes are on the crystal's structure and ground state.", "Nearly all the compounds of Cm from which the hull is built are copies of like elements' compounds, so a missing competing phase is likelier than usual.", "The gap in r²SCAN is typically 20 to 30% too narrow, by our tests.", "With spin–orbit coupling a gap in r²SCAN is usually too narrow, so it needn't be nearer the real one than the gap without.", "r²SCAN can choose the wrong magnetic order, or give one to a crystal that really has none."], "caution": "Some of these results are doubtful; see the notes after them.", "values": {"refractive_index_at_long_wavelengths": 2.29, "electronic_permittivity": 5.24, "refractive_index_at_589_nm": 2.39, "refractive_index_at_589_nm_by_polarisation": {"along a": 2.39, "along b": 2.46, "along c": 2.33}, "birefringence_at_long_wavelengths": 0.121, "birefringence_at_589_nm": 0.123, "abbe_number": null, "onset_of_direct_absorption_at_1_per_μm_eV": 3.32, "onset_above_band_gap_eV": 0.74, "onset_of_direct_absorption_at_10_per_μm_eV": 3.82, "direct_absorption_at_589_nm_per_μm": 0, "efficiency_of_an_ideal_solar_cell_0.5_μm_thick_by_direct_absorption_percent": 3.6}, "structure": {"cell": {"a": 9.31, "b": 13.173, "c": 3.795}, "sites": [["Cm", "4g", 0.2116, 0, 0], ["Cm", "4j", 0, 0.3647, 0.5], ["C", "4e", 0.25, 0.25, 0], ["N", "4h", 0.3449, 0, 0.5], ["N", "8p", 0.1719, 0.3248, 0], ["Cl", "4j", 0, 0.1235, 0.5]], "relaxed_in": "r²SCAN", "starting_structure": "a guess, made by putting other elements into another crystal's structure, with its cell estimated from like compounds, by learned potentials and a fit to DFT's volumes"}, "ground_state": {"method": "r²SCAN", "program": "dft", "energy_above_hull_meV_per_atom": 0, "magnetic_order": "antiferromagnetic"}, "notes_on_the_results": {"notes": ["Every transition is moved up by 0.77 eV, which makes the least direct gap 2.64 eV, as in HSE06. The band gap in HSE06 is 2.58 eV, and without phonons nothing is absorbed between the two.", "The transition across r²SCAN's least direct gap is weak: its Kane energy 2|p|²/m is 0.04 eV, as a mean over polarisations (0.00 along a, 0.00 along b and 0.13 along c). The first transition at that point whose mean Kane energy is 1 eV or more lies 1.48 eV higher.", "Direct absorption that is under 1 per μm, but can still matter in a thick piece, begins at the least direct gap of 2.64 eV.", "Some polarisation reaches 1 per μm at 2.77 eV, but from 2.93 to 3.18 eV none does, and only at 3.46 eV do they all. By axis, it is first reached at 3.46 eV along a, 3.32 eV along b and 2.77 eV along c. In between, the strongest absorption falls back to 0.48 per μm, at 3.09 eV.", "Up to 10 eV, the mean ε₂, smoothed by 0.1 eV, has peaks of 4.8 at 4.4 eV and 5.8 at 6.6 eV.", "The mean index rises by 0.0900 from 656 to 486 nm, for an Abbe number of 15.5, which doesn't count, since the crystal absorbs at or near those wavelengths.", "Sunlight (AM1.5G) offers 5.3 mA/cm² above the band gap of 2.58 eV, of which a film 500 nm thick on a mirror, with no reflection at its front, absorbs 1.8 by direct transitions. With only the radiative loss of a perfect absorber with that gap, a film's efficiency would be 3.6%.", "In a magnet one shift for all transitions is crude, and those within an ion's own shell, which colour many such crystals, are missing. Local fields, which are strong in a molecule or a molecular ion, would lower the index most along its bonds, and can halve the birefringence. If p, d or f levels of Cm form a band edge, spin–orbit coupling mixes them, which can brighten a weak or forbidden transition, though not one that parity forbids, and can shrink the spread between polarisations. r²SCAN misplaces the f levels of Cm, so the transitions from or to them are unreliable.", "A weaker band lies below the main absorption, and the onset at 1 per μm may be either's."]}, "run_times": {"this_property": ["HSE06 single point with band energies (28 atoms, 16 k-points, bands at 3 k-points, spin-polarised): 13 min on 16 vCPUs (Intel Xeon).", "r²SCAN single point with independent-particle optics, 2 runs (28 atoms, 96 k-points, spin-polarised): 3.1 min (1 k-point for the optics, 138 empty bands) and 70 min (190 empty bands, k·p interpolation between the k-points) on 16 vCPUs (Intel Xeon).", "Together these used 23 vCPU-hours."]}}